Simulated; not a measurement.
{"formula": "ZnCo3F8", "space_group": "C222", "property": "dielectric response", "method": {"name": "r²SCAN+U (U = 2.3 eV on Co) finite displacements for the vibrations and the Born charges, by forces and Berry phases, and HSE06 perturbation theory for the electronic permittivity, at 0 K, in its magnetic order and averaged over that order's domains", "program": "dft", "known_error": "In our tests of this method on magnetic insulators in which HSE06 gave a value, most of them with a U, the electronic permittivity was typically 5% from the measured one (12 crystals, whose mean errors reached 10%), and the static one typically 7% (15, many measured at room temperature, whose mean errors reached 21%)."}, "notes": ["Perturbation theory here doesn't take r²SCAN with spin, so the electronic permittivity is HSE06's, on the same structure.", "The indices and the reflectance, at normal incidence, hold well below the gap and above the vibrations, and the polarisability is by Clausius and Mossotti's relation. A single permittivity is a mean over directions, and the single index and the reflectance follow from the mean electronic permittivity. The principal indices are listed lowest first, and the birefringence is their spread.", "Tensors have x along a and y in the plane of a and b, and a Born tensor is that of the atom at its site's listed position, with a row for each direction of the field. An element's sites are numbered in the structure's order.", "The listed frequencies are harmonic, at Γ and transverse, with each degenerate set given once. Stability away from Γ wasn't calculated.", "The static permittivity is for a cell that keeps its shape, so it leaves out any part from a piezoelectric strain.", "The remaining notes are on the crystal's structure and ground state.", "In our tests on five chlorides and bromides, the gap in r²SCAN with a U was up to 1.5 eV too narrow. We have tested no fluoride, whose gap may be several eV too narrow.", "r²SCAN+U can choose the wrong magnetic order, or give one to a crystal that really has none."], "caution": "The crystal's structure or ground state is in some doubt; see the notes after the results.", "values": {"static_permittivity": 4.8, "electronic_permittivity": 2.2, "ionic_permittivity": 2.6, "refractive_index": 1.48, "principal_refractive_indices": [1.446, 1.488, 1.515], "birefringence": 0.069, "reflectance_below_the_gap": 0.038, "electronic_polarisability_Å3_per_formula_unit": 10.7, "static_permittivity_tensor": [[4.55, 0, 0], [0, 4.76, 0], [0, 0, 5.08]], "electronic_permittivity_tensor": [[2.09, 0, 0], [0, 2.21, 0], [0, 0, 2.3]], "born_charges_e": [{"site": "Zn", "mean": 2.11, "tensor": [[1.7, 0, 0], [0, 2.22, 0], [0, 0, 2.43]]}, {"site": "Co1", "mean": 2.03, "tensor": [[1.65, 0, 0], [0, 2.22, 0], [0, 0, 2.23]]}, {"site": "Co2", "mean": 2.21, "tensor": [[2.14, 0.51, 0], [0.42, 2.18, 0], [0, 0, 2.31]]}, {"site": "F1", "mean": -1.1, "tensor": [[-1.04, 0, -0.53], [0, -1.05, 0], [-0.51, 0, -1.21]]}, {"site": "F2", "mean": -1.08, "tensor": [[-1.03, 0, 0.52], [0, -1.1, 0], [0.52, 0, -1.13]]}, {"site": "F3", "mean": -1.05, "tensor": [[-0.87, -0.18, 0.02], [-0.21, -1.13, 0], [-0.02, 0.03, -1.15]]}], "infrared_active_frequencies_cm-1": [73, 83, 124, 146, 148, 149, 155, 192, 209, 211, 234, 237, 274, 281, 285, 290, 317, 327, 348, 354, 357, 368, 378, 395, 408, 415, 481], "permittivity_that_each_adds": [0.0, 0.02, 0.0, 0.01, 0.01, 0.11, 0.02, 0.01, 0.2, 0.17, 0.0, 0.0, 0.05, 0.03, 0.01, 0.0, 0.01, 0.66, 0.38, 0.63, 0.08, 0.02, 0.01, 0.0, 0.07, 0.07, 0.0], "other_optical_frequencies_cm-1": [231, 275, 298, 319, 410, 426], "highest_polar_longitudinal_frequency_cm-1": 512}, "structure": {"cell": {"a": 5.436, "b": 9.515, "c": 6.083}, "sites": [["Zn", "2a", 0, 0, 0], ["Co", "2d", 0, 0, 0.5], ["Co", "4k", 0.25, 0.25, 0.2487], ["F", "4g", 0, 0.215, 0], ["F", "4h", 0, 0.2145, 0.5], ["F", "8l", 0.2403, 0.0339, 0.2474]], "relaxed_in": "r²SCAN+U (U = 2.3 eV on Co)", "starting_structure": "a calculated one from the Alexandria database"}, "ground_state": {"method": "r²SCAN+U", "program": "dft", "energy_above_hull_meV_per_atom": 86, "magnetic_order": "ferrimagnetic", "kind_of_order_is_decided_in_this_method": false}, "notes_on_the_results": {"notes": ["Of the 2.60 that the ions add to the mean permittivity, 0.66 comes from the vibration at 327 cm⁻¹ (kinetic energy 62% F and 32% Co), 0.63 from that at 354 cm⁻¹ (68% F, 21% Co and 11% Zn) and 0.38 from that at 348 cm⁻¹ (64% F, 19% Co and 17% Zn). The lowest vibration that adds 0.1 or more is at 149 cm⁻¹ (87% F), and adds 0.11. The polar vibrations' mean frequency, weighted by what each adds and taken over inverse squares, is 282 cm⁻¹. That leaves out those under 149 cm⁻¹, which together add only 0.05.", "The lowest optical vibration's kinetic energy is 82% F and 12% Zn, and the highest one's 96% F.", "For comparison, the crystal was relaxed again and calculated wholly in PBEsol, with a U of 3.32 eV on Co. Its volume there is 0.2% smaller. Its gap on the k-mesh is then 3.30 eV. That gives a mean electronic permittivity of 2.49 and a static one of 5.29, with the lowest vibration at 73 cm⁻¹. That relaxation, and any run in PBEsol with phonons or Berry phases, count in this record's times, but not in its values.", "The remaining notes are on the crystal's structure and ground state.", "The magnetic order is undecided, since the lowest states are too close to rank with confidence."]}, "run_times": {"this_property": ["r²SCAN+U finite-difference Γ-point phonons with their ground state (12 atoms, 60 k-points, spin-polarised): 13 min on 16 vCPUs (Intel Xeon).", "r²SCAN+U single point with Berry-phase polarisation (12 atoms, 100 k-points, spin-polarised): 80 s on 4 vCPUs (Intel Xeon).", "r²SCAN+U single point with Berry-phase polarisation, 36 runs (12 atoms, 100 k-points, spin-polarised): 15 to 49 s each on 16 vCPUs (Intel Xeon), summing to 17 min.", "HSE06 single point (12 atoms, 16 k-points, spin-polarised): 3.1 min on 16 vCPUs (Intel Xeon).", "HSE06 DFPT permittivity and Born charges with their ground state (12 atoms, 16 k-points, spin-polarised): 14 min on 16 vCPUs (Intel Xeon).", "PBEsol+U single point, 5 runs (12 atoms, spin-polarised): from 10 s (32 k-points, light settings) to 57 s (240 k-points) on 4 vCPUs (Intel Xeon), summing to 2.4 min.", "PBEsol+U search for the lowest filling of the orbitals, 2 runs (12 atoms, 20 k-points, spin-polarised, light settings): 12 s to 2.3 min each on 4 vCPUs (Intel Xeon).", "PBEsol+U relaxation (12 atoms, 60 k-points, spin-polarised, 4 steps): 33 s on 4 vCPUs (Intel Xeon).", "PBEsol+U single point with band energies, 2 runs (12 atoms, 240 k-points, spin-polarised): 41 s (bands at 148 k-points) and 43 s (bands at 20 k-points) on 16 vCPUs.", "PBEsol+U DFPT Γ-point phonons, permittivity and Born charges with their ground state (12 atoms, 60 k-points, spin-polarised): 12 min on 16 vCPUs (Intel Xeon).", "Together these used 16 vCPU-hours."]}}